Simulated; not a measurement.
{"formula": "CuMg3O4", "space_group": "Cmmm", "property": "relaxed structure and formation energy", "method": {"name": "r²SCAN+U (U = 3 eV on Cu)", "program": "dft", "known_error": "On oxides, oxysalts and halides of mono- and divalent Cu in our tests, each left out of the fit of its elements' energies, it missed measured formation enthalpies by 0.02 eV per atom on average. Its competing phases and elements may have used one too. Put on one zero, their energies agreed within 0.13 meV per atom in nine of ten, but about one magnetic run in fifty ended in another state."}, "notes": ["A learned potential took the relaxation's first steps, and DFT finished it. No distortion of lower symmetry was looked for, except any that an order of spins or orbitals brings, so the crystal may be unstable against one.", "The hull is built from a list of measured and predicted phases of these elements, in the same method. Most of those were relaxed by a learned potential and then loosely by DFT, which in a few left the potential's cell as it was.", "The energies of the metals with a U, and of O₂, F₂ and Cl₂, each have a shift that is fitted to measured formation enthalpies.", "A label such as Mg1 counts that element's sites, in the structure's order.", "The formation energy is relative to Cu's fitted energy, hcp Mg and O₂'s fitted energy.", "Its gap is called direct or indirect in the zone of the magnetic cell, which is twice as large as the crystal's primitive cell and folds its bands.", "In our tests on ten oxides and oxychlorides of divalent Cu, the gap in r²SCAN with a U missed measured ones by 0.4 eV on average, and was from 1.0 too narrow to 0.4 too wide.", "r²SCAN+U can choose the wrong magnetic order, or give one to a crystal that really has none."], "caution": "Some of these results are doubtful; see the notes after them.", "structure": {"cell": {"a": 6.064, "b": 8.175, "c": 3.021}, "sites": [["Cu", "2a", 0, 0, 0], ["Mg", "2b", 0.5, 0, 0], ["Mg", "4f", 0.25, 0.25, 0.5], ["O", "4h", 0.2665, 0, 0.5], ["O", "4i", 0, 0.2418, 0]], "relaxed_in": "r²SCAN+U (U = 3 eV on Cu)", "before_relaxation": {"source": "a calculated one from the Alexandria database", "space_group": "Cmmm", "cell": {"a": 6.106, "b": 8.323, "c": 3.052}, "sites": [["Cu", "2a", 0, 0, 0], ["Mg", "2b", 0.5, 0, 0], ["Mg", "4f", 0.25, 0.25, 0.5], ["O", "4h", 0.266, 0, 0.5], ["O", "4i", 0, 0.2446, 0]]}}, "values": {"formation_energy_eV_per_atom": -2.444, "energy_above_hull_meV_per_atom": 44, "band_gap_eV": 1.39, "gap_is_direct": false, "least_direct_gap_eV": 1.55, "density_g_per_cm3": 4.45, "volume_Å3_per_atom": 9.36, "magnetic_order": "antiferromagnetic", "kind_of_order_is_decided_in_this_method": true, "net_moment_μB_per_formula_unit": 0.0, "dimensions_of_bonding": 3, "is_polar": false, "nearest_neighbours_Å": {"Cu–O": 1.98, "Mg–O": 2.05}, "neighbours": {"Cu": "6 O (2 at 1.98 and 4 at 2.21 Å) [CuO₆ octahedron, uneven bonds, angles 86 to 94°]", "Mg1": "6 O (4 at 2.07 and 2 at 2.11 Å) [MgO₆ octahedron, angles 86 to 94°]", "Mg2": "6 O (2 at 2.05 and 4 at 2.14 Å) [MgO₆ octahedron]", "O1": "4 Mg (2 at 2.05 and 2 at 2.07 Å) and 2 Cu at 2.21 Å", "O2": "1 Cu at 1.98 Å and 5 Mg (1 at 2.11 and 4 at 2.14 Å)"}, "shortest_distances_of_other_pairs_Å": {"Cu–Mg": 2.96, "Mg–Mg": 2.96, "Cu–Cu": 3.02}, "lowest_mixture_of_other_formulas": [{"formula": "MgO", "space_group": "Fm-3m", "share_of_atoms": 0.75, "formation_energy_eV_per_atom": -3.047, "structure_is_from": "the Materials Project"}, {"formula": "CuO", "space_group": "C2/c", "share_of_atoms": 0.25, "formation_energy_eV_per_atom": -0.813, "structure_is_from": "the Materials Project"}], "energy_above_that_mixture_meV_per_atom": 44}, "notes_on_the_results": {"notes": ["Another structure of this formula, one from the Materials Project in space group Pm-3m, lies 3 meV per atom above the crystal, which counts as a tie, and has nearly the same volume.", "Occupations of the d shells' natural orbitals, out of 1 for each spin, with U = 3 eV on Cu: Cu, majority 1.00 × 4, 0.99 and minority 1.00 × 4, 0.32.", "The electrons with a U may settle in several states, and this is the lowest that a search found in this cell."]}, "run_times": {"relaxation_and_ground_state": ["The learned potential PET-MAD, first guess at the structure, which DFT may not use (8 atoms): 11 s on 4 vCPUs (Intel Xeon).", "r²SCAN+U single point, 15 runs: from 5 s (8 atoms, 120 k-points, spin-polarised) to 18 s (8 atoms, 504 k-points, spin-polarised) on 4 vCPUs (AMD EPYC), summing to 2.4 min.", "r²SCAN+U single point, 2 runs (spin-polarised): 8 s (32 atoms, 32 k-points, light settings) and 8 s (16 atoms, 264 k-points) on 16 vCPUs (AMD EPYC).", "r²SCAN+U search for the lowest filling of the orbitals, 2 runs (spin-polarised, light settings): 5 s (8 atoms, 45 k-points) and 12 s (16 atoms, 20 k-points) on 4 vCPUs (AMD EPYC).", "r²SCAN+U relaxation (8 atoms, 240 k-points, spin-polarised, 6 steps): 7 s on 16 vCPUs (AMD EPYC).", "r²SCAN+U single point with band energies, 3 runs (16 atoms, 264 k-points, spin-polarised): from 10 s (bands at 13 k-points) to 14 s (bands at 103 k-points) on 16 vCPUs (AMD EPYC), summing to 36 s.", "Together these used 27 vCPU-minutes."]}}